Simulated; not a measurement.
{"formula": "Sc3SnC", "space_group": "Pm-3m", "property": "dilute substitutional solute", "of": {"solute": "Pd"}, "method": {"name": "r²SCAN supercell, relaxed in a fixed cell and corrected for its strain", "program": "dft", "known_error": "In pure non-magnetic metals, plain r²SCAN missed 22 measured heats of solution by 0.13 eV on average and up to 0.5, 32 changes of volume by 0.6 Å³ and up to 3.8, with transition metals' the worst, and 18 bindings with a vacancy by 0.07 eV and up to 0.2, and all three heats at saturation were 0.3 to 0.7 eV too high; no compound was checked."}, "notes": ["One atom of Pd took the place of one of Sn or Sc or C in a supercell of 50 atoms that repeats every 10.1 Å, and the atoms were relaxed in the fixed cell. Each of three unlike sites was calculated.", "Only the kinds of vacancy beside the solute were calculated, and the host's commonest may be another.", "The values leave out spin–orbit coupling."], "structure": {"cell": {"a": 4.523}, "sites": [["Sc", "3c", 0, 0.5, 0.5], ["Sn", "1a", 0, 0, 0], ["C", "1b", 0.5, 0.5, 0.5]], "relaxed_in": "r²SCAN", "starting_structure": "a calculated one from the Materials Project"}, "values": {"replaces": "Sn", "heat_of_solution_from_its_element_eV": -2.06, "chemical_potential_of_the_replaced_atom_for_that_heat_from_its_element_eV": -2.75, "heat_of_solution_at_saturation_eV": -0.24, "change_of_volume_Å3_per_solute_atom": -3.1, "strongest_binding_with_a_neighbouring_vacancy_eV": -0.32, "that_vacancy_is_of": "Sc"}, "ground_state": {"method": "r²SCAN", "program": "dft", "energy_above_hull_meV_per_atom": 0, "magnetic_order": "none"}, "notes_on_the_results": {"notes": ["Its heat of solution on Sn is −2.06 eV, counted from fcc Pd (space group Fm-3m, ferromagnetic in r²SCAN, unlike the real metal; the moments lower that metal by about 10 meV per Pd atom), so dissolving it gives off heat. That is for the growth of the host that favours the solute most, with a chemical potential, counted from the element at 0 K, of −2.75 eV for Sn, in equilibrium with elemental Sc and solid Sc₂C (structure by analogy). The heat would be −0.08 eV on Sc and 1.17 eV on C, in the growth that favours each. So those differences needn't be site preferences. The Pd prefers the site of Sn to that of Sc by 3.32 eV where the host is grown poorest in Sn, the site of Sc to that of Sn by 0.63 eV where it is poorest in Sc, and the site of Sn to that of C by 2.51 eV where it is poorest in C. At saturation the heat on Sn is −0.24 eV, with chemical potentials, counted from the elements at 0 K, of −1.45 eV for Pd and −2.39 eV for Sn, in equilibrium with solid Sc₂C (structure by analogy) and solid ScPd from the Materials Project. That heat depends on how stable solid Sc₂C really is, for which only a predicted structure was used. With little or no cost even then, it may dissolve far beyond the dilute limit, or form a compound that isn't listed.", "With the Pd on Sn, relaxing moves the nearest atoms: 12 Sc by 0.08 Å inwards on average. The Pd stays on the site, and as nearest neighbours has 12 Sc at 3.11 Å. By the cell's stress and the host's bulk modulus, each atom of Pd would shrink the crystal by 3.1 Å³, or 17% of a mean atom's volume. The Pd has next to no moment.", "On Sc the Pd would change the volume by −4.6 Å³, and has 2 C at 2.27 Å. On C it would change the volume by +28.8 Å³, and has 6 Sc at 2.45 Å.", "Its binding energy with a vacancy of Sc at 3.20 Å is −0.32 eV, so they repel. There the Pd, which is on Sn, moves 0.19 Å away from the empty site. That is counted from the solute and the vacancy in cells of their own, with every cell corrected for its strain.", "No site between the atoms was calculated. Each cell was relaxed again after the Pd, or a lone vacancy's neighbour, had been pushed 0.3 Å off its place, so that no symmetry could hold it. That gained no more than 0.02 eV. A lower form may still have been missed. Zero-point motion and the entropy of vibrations are left out."]}, "run_times": {"this_property": ["Choice of a supercell: 3 s on 16 vCPUs (AMD EPYC).", "r²SCAN single point, 3 runs (5 atoms, 1,800 k-points): 44 s each on 4 vCPUs (AMD EPYC), summing to 2.2 min.", "r²SCAN single point, 11 runs: from 52 s (50 atoms, 3×3×3 k-mesh, spin-polarised) to 4.0 min (49 atoms, 3×3×3 k-mesh, spin-polarised) on 16 vCPUs (AMD EPYC), summing to 28 min.", "r²SCAN relaxation in a fixed cell, 15 runs (3×3×3 k-mesh): from 31 s (50 atoms, 4 steps) to 2.2 min (49 atoms, 5 steps) on 16 vCPUs (AMD EPYC), summing to 15 min.", "Together these used 11 vCPU-hours.", "Its runs, timed or not, include those on the perfect crystal, but not any shared ones behind its elements' energies and its competing phases."]}}